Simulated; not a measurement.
{"formula": "Co3O2F4", "space_group": "P2_1/c", "property": "phonon spectrum", "method": {"name": "harmonic phonons by finite displacements in r²SCAN+U", "program": "The DFT code for the forces and phonopy 4.13 for the interpolation, with our own scripts for the force constants and sums", "known_error": "In our tests of r²SCAN on magnetic insulators, mostly with a U, the highest optical frequency at Γ, without any longitudinal shift, was typically 1% from the measured one and at worst 35% (17 crystals), and the entropy, which lacks the spins' part, up to 22% too low (4)."}, "notes": ["The force constants are from frozen waves at 8 distinct wavevectors, on a superlattice that is at least 9 Å across.", "The LO–TO splitting is from Born charges and ε∞ found by perturbation theory with PBEsol+U, on the crystal as relaxed in PBEsol+U, with a U of 3.32 eV on Co, so the longitudinal modes and the highest frequency are less sure than the rest.", "The optical frequencies at Γ are without the shift of the longitudinal modes.", "On a superlattice under 10 Å across the displacements may be off by 5% or more, since it has few of the long waves on which they rest.", "The sums over the modes are given whether or not the crystal survives to each temperature, and leave out anharmonicity, thermal expansion and the spins' part.", "An instability between the calculated wavevectors could be missed, as could a weak one to a uniform strain.", "The Debye temperature is that of a Debye spectrum with the same mean frequency, and can lie far from the usual one, which rests on the sound waves.", "The dispersion's lines are in the reciprocal axes of the conventional cell, and run from Γ up to the wave that doubles the primitive cell. A point with * is interpolated, which is least sure for the lowest branches, and can make a real mode imaginary. At ζ = 0 the longitudinal modes have their shift for that direction. On a superlattice under 10 Å across, a low mode with * can be off by half or more, as one was in our test of HfVGe.", "Wavevectors q are in the reciprocal axes of the conventional cell.", "The remaining notes are on the crystal's structure and ground state.", "In our tests on five chlorides and bromides, the gap in r²SCAN with a U was up to 1.5 eV too narrow. We have tested no fluoride, whose gap may be several eV too narrow.", "r²SCAN+U can choose the wrong magnetic order, or give one to a crystal that really has none."], "structure": {"cell": {"a": 4.547, "b": 4.616, "c": 10.301, "beta": 115.88}, "sites": [["Co", "2a", 0, 0, 0], ["Co", "4e", 0.2872, 0.0374, 0.3265], ["O", "4e", 0.033, 0.1831, 0.8336], ["F", "4e", 0.3029, 0.6865, -0.0004], ["F", "4e", 0.3832, 0.2262, 0.1692]], "relaxed_in": "r²SCAN+U (U = 2.3 eV on Co)", "starting_structure": "a calculated one from the Materials Project"}, "values": {"has_imaginary_modes": false, "highest_frequency_cm-1": 772, "optical_frequencies_at_gamma_cm-1": [94, 121, 121, 123, 137, 160, 169, 176, 183, 193, 213, 216, 223, 226, 230, 235, 241, 246, 254, 262, 274, 274, 282, 289, 296, 299, 303, 314, 315, 316, 324, 328, 329, 336, 343, 356, 373, 393, 418, 425, 432, 462, 466, 472, 476, 506, 517, 678, 689, 745, 757], "highest_longitudinal_frequency_at_gamma_cm-1": 765, "frequencies_at_zone_boundary_cm-1": {"q = (0, 0, 1/2)": [61, 61, 67, 67, 119, 119, 125, 125, 163, 163, 194, 194, 199, 199, 212, 212, 214, 214, 225, 225, 250, 250, 272, 272, 288, 288, 302, 302, 306, 306, 314, 314, 318, 318, 334, 334, 346, 346, 378, 378, 415, 415, 427, 427, 465, 465, 486, 486, 533, 533, 683, 683, 752, 752], "q = (1/2, 1/2, 1/2)": [89, 89, 115, 115, 135, 135, 137, 137, 155, 155, 163, 163, 192, 192, 206, 206, 223, 223, 228, 228, 240, 240, 244, 244, 274, 274, 295, 295, 302, 302, 315, 315, 340, 340, 346, 346, 362, 362, 370, 370, 389, 389, 424, 424, 429, 429, 487, 487, 518, 518, 732, 732, 740, 740], "q = (1/2, 1/2, 0)": [97, 97, 110, 110, 122, 122, 162, 162, 171, 171, 179, 179, 185, 185, 194, 194, 216, 216, 221, 221, 229, 229, 231, 231, 266, 266, 306, 306, 313, 313, 322, 322, 333, 333, 355, 355, 362, 362, 365, 365, 388, 388, 422, 422, 430, 430, 487, 487, 517, 517, 730, 730, 742, 742], "q = (1/2, 0, 1/2)": [112, 112, 124, 124, 141, 141, 147, 147, 166, 166, 167, 167, 193, 193, 200, 200, 212, 212, 235, 235, 240, 240, 251, 251, 277, 277, 285, 285, 302, 302, 308, 308, 335, 335, 335, 335, 348, 348, 366, 366, 389, 389, 426, 426, 482, 482, 501, 501, 509, 509, 687, 687, 767, 767], "q = (0, 1/2, 0)": [112, 112, 125, 125, 145, 145, 149, 149, 163, 163, 167, 167, 190, 190, 205, 205, 210, 210, 228, 228, 234, 234, 267, 267, 276, 276, 290, 290, 296, 296, 315, 315, 328, 328, 332, 332, 355, 355, 367, 367, 383, 383, 396, 396, 471, 471, 495, 495, 509, 509, 736, 736, 756, 756], "q = (1/2, 0, 0)": [121, 122, 126, 131, 133, 140, 147, 152, 155, 156, 179, 192, 194, 200, 202, 205, 206, 210, 213, 223, 229, 240, 252, 254, 264, 268, 269, 299, 311, 312, 313, 322, 328, 332, 334, 340, 341, 356, 370, 377, 379, 391, 394, 466, 476, 479, 485, 503, 511, 515, 686, 692, 759, 772], "q = (0, 1/2, 1/2)": [121, 121, 123, 123, 142, 142, 154, 154, 158, 158, 182, 182, 185, 185, 200, 200, 216, 216, 229, 229, 235, 235, 239, 239, 282, 282, 290, 290, 299, 299, 315, 315, 327, 327, 345, 345, 348, 348, 374, 374, 381, 381, 394, 394, 474, 474, 490, 490, 510, 510, 741, 741, 752, 752]}, "dispersion_cm-1": {"(ζ, 0, 0)": {"ζ = 0": [0, 0, 0, 94, 121, 121, 123, 137, 160, 169, 176, 185, 193, 213, 216, 223, 230, 231, 241, 246, 249, 254, 262, 274, 275, 282, 289, 296, 303, 313, 315, 316, 319, 323, 328, 329, 336, 352, 356, 373, 412, 418, 432, 462, 466, 472, 476, 488, 506, 517, 678, 689, 745, 765], "ζ = 1/4*": [69, 83, 99, 111, 120, 128, 140, 152, 156, 158, 185, 189, 189, 192, 204, 210, 217, 222, 235, 237, 240, 249, 257, 269, 271, 275, 285, 298, 298, 306, 309, 322, 326, 329, 330, 343, 343, 349, 358, 376, 397, 404, 410, 459, 475, 478, 491, 497, 505, 513, 682, 691, 752, 769], "ζ = 1/2": [121, 122, 126, 131, 133, 140, 147, 152, 155, 156, 179, 192, 194, 200, 202, 205, 206, 210, 213, 223, 229, 240, 252, 254, 264, 268, 269, 299, 311, 312, 313, 322, 328, 332, 334, 340, 341, 356, 370, 377, 379, 391, 394, 466, 476, 479, 485, 503, 511, 515, 686, 692, 759, 772]}, "(0, ζ, 0)": {"ζ = 0": [0, 0, 0, 94, 121, 121, 123, 137, 161, 169, 180, 183, 196, 213, 216, 223, 226, 233, 235, 246, 247, 262, 270, 274, 274, 282, 290, 296, 299, 303, 314, 315, 316, 324, 328, 329, 336, 343, 356, 373, 393, 418, 425, 452, 462, 466, 472, 476, 515, 517, 678, 729, 745, 757], "ζ = 1/4*": [63, 77, 100, 118, 128, 130, 135, 135, 151, 165, 174, 182, 185, 205, 212, 225, 227, 227, 230, 235, 247, 248, 263, 268, 270, 281, 291, 296, 297, 302, 305, 315, 317, 324, 330, 336, 346, 347, 361, 372, 391, 397, 406, 422, 466, 475, 488, 493, 507, 508, 704, 740, 747, 760], "ζ = 1/2": [112, 112, 125, 125, 145, 145, 149, 149, 163, 163, 167, 167, 190, 190, 205, 205, 210, 210, 228, 228, 234, 234, 267, 267, 276, 276, 290, 290, 296, 296, 315, 315, 328, 328, 332, 332, 355, 355, 367, 367, 383, 383, 396, 396, 471, 471, 495, 495, 509, 509, 736, 736, 756, 756]}, "(0, 0, ζ)": {"ζ = 0": [0, 0, 0, 94, 121, 121, 123, 137, 160, 169, 176, 184, 193, 213, 216, 223, 227, 230, 236, 241, 246, 254, 262, 274, 274, 282, 289, 296, 303, 304, 315, 316, 323, 323, 329, 335, 336, 356, 373, 379, 406, 418, 425, 432, 462, 466, 476, 506, 517, 522, 678, 689, 745, 757], "ζ = 1/4*": [31, 32, 63, 94, 96, 102, 139, 151, 158, 174, 180, 184, 192, 199, 210, 216, 222, 227, 229, 244, 247, 259, 261, 264, 286, 288, 291, 303, 306, 306, 314, 314, 320, 323, 332, 334, 340, 353, 375, 379, 409, 418, 426, 430, 463, 466, 479, 496, 526, 528, 679, 687, 747, 756], "ζ = 1/2": [61, 61, 67, 67, 119, 119, 125, 125, 163, 163, 194, 194, 199, 199, 212, 212, 214, 214, 225, 225, 250, 250, 272, 272, 288, 288, 302, 302, 306, 306, 314, 314, 318, 318, 334, 334, 346, 346, 378, 378, 415, 415, 427, 427, 465, 465, 486, 486, 533, 533, 683, 683, 752, 752]}}, "density_of_states": {"bin_width_cm-1": 40, "percent_of_modes": [0, 1, 5, 11, 10, 12, 9, 10, 12, 7, 4, 4, 7, 0, 0, 0, 0, 2, 4, 1]}, "mean_frequency_cm-1": 314, "mean_frequency_by_element_cm-1": {"Co": 245, "O": 453, "F": 296}, "debye_temperature_of_the_mean_frequency_K": 602, "widest_gap_cm-1": 145, "branch_groups": [{"branches": 50, "range_cm-1": [0, 533], "kinetic_energy_percent": {"F": 48, "Co": 35, "O": 17}}, {"branches": 4, "range_cm-1": [678, 772], "kinetic_energy_percent": {"O": 86, "Co": 12}}], "zero_point_energy_meV_per_atom": 58.4, "vibrational_free_energy_meV_per_atom": {"50 K": 58, "100 K": 57, "200 K": 48, "298 K": 31, "600 K": -60, "1000 K": -237}, "vibrational_entropy_J_per_K_mol_atoms": {"50 K": 0.8, "100 K": 4.3, "200 K": 13.1, "298 K": 20.5, "600 K": 36.1, "1000 K": 48.4}, "isochoric_heat_capacity_J_per_K_mol_atoms": {"50 K": 2.4, "100 K": 8.5, "200 K": 16.7, "298 K": 20.3, "600 K": 23.6, "1000 K": 24.4}, "isochoric_specific_heat_at_298_K_J_per_g_K": 0.641, "mean_on_site_force_constant_N_per_m": {"Co": 265, "O": 235, "F": 112}, "rms_displacement_along_one_axis_at_298_K_Å": {"Co": 0.07, "O": 0.084, "F": 0.093}, "rms_displacement_along_one_axis_at_0_K_Å": {"Co": 0.039, "O": 0.056, "F": 0.06}, "rms_displacement_by_axis_at_298_K_Å": {"Co": {"a": 0.072, "b": 0.071, "c": 0.066}, "O": {"a": 0.09, "b": 0.085, "c": 0.077}, "F": {"a": 0.095, "b": 0.098, "c": 0.086}}}, "ground_state": {"method": "r²SCAN+U", "program": "dft", "energy_above_hull_meV_per_atom": 76, "magnetic_order": "antiferromagnetic", "kind_of_order_is_decided_in_this_method": false}, "notes_on_the_results": {"notes": ["The zone's boundary is listed only where a wave doubles the cell. The softest mode there has 65% of its kinetic energy on Co, 24% on F and 11% on O.", "The forces are those of its calculated antiferromagnetic order at 0 K."]}, "run_times": {"this_property": ["r²SCAN+U single point, 132 runs (spin-polarised): from 22 s (18 atoms, 128 k-points) to 6.6 min (36 atoms, 64 k-points) on 16 vCPUs, summing to 3.9 h.", "PBEsol+U single point, 4 runs (18 atoms, spin-polarised): from 13 s (24 k-points, light settings) to 32 s (48 k-points) on 4 vCPUs (Intel Xeon), summing to 84 s.", "PBEsol+U single point (18 atoms, 196 k-points, spin-polarised): 14 s on 16 vCPUs (AMD EPYC).", "PBEsol+U search for the lowest filling of the orbitals, 2 runs (18 atoms, 18 k-points, spin-polarised, light settings): 20 s to 2.7 min each on 4 vCPUs (Intel Xeon).", "PBEsol+U relaxation (18 atoms, 48 k-points, spin-polarised, 6 steps): 17 s on 16 vCPUs (Intel Xeon).", "PBEsol+U single point with band energies, 3 runs (18 atoms, 196 k-points, spin-polarised): from 18 s (bands at 17 k-points) to 33 s (bands at 94 k-points) on 16 vCPUs (AMD EPYC), summing to 75 s.", "PBEsol+U DFPT permittivity and Born charges with their ground state (18 atoms, 120 k-points, further k-points of its own for the field's response, spin-polarised): 6.6 min on 16 vCPUs (AMD EPYC).", "phonopy, phonon spectrum and thermal properties from given force constants (18 atoms): 12 s on 4 vCPUs (Intel Xeon).", "phonopy, phonon density of states from given force constants (18 atoms): 5 s on 4 vCPUs (Intel Xeon).", "phonopy, phonon dispersion from given force constants (18 atoms): 1 s on 4 vCPUs (Intel Xeon).", "Together these used 65 vCPU-hours."]}}